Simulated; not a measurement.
{"formula": "WCoSi", "space_group": "Pnma", "property": "altermagnetism and spin splitting", "method": {"name": "r²SCAN", "program": "The DFT code and BoltzTraP2 26.3.1", "known_error": "Its classing of a given order agreed with a second analysis for all 137 antiferromagnets in our tests, and r²SCAN overstated the largest splitting by 40% in the one metal that we set against photoemission (Yang et al., arXiv:2405.12575)."}, "notes": ["The remaining notes are on the crystal's structure and ground state.", "r²SCAN puts the magnetic metals Cr, Fe and Co too low in energy beside many of their compounds, so one that has been made can seem unstable, most of all where that element is among its competing phases."], "caution": "The crystal's structure or ground state is in some doubt; see the notes after the results.", "values": {"is_altermagnet": true, "largest_spin_moment_within_a_sphere_μB": 0.36, "wave_type": "d", "mean_splitting_in_the_top_1_eV_of_filled_states_eV": 0.034, "mean_splitting_in_the_bottom_1_eV_of_empty_states_eV": 0.04, "largest_splitting_in_those_filled_states_eV": 0.217, "largest_spin_polarisation_of_a_current_percent": 19, "is_clearly_below_other_sorts_of_order": false, "best_other_order_less_best_altermagnet_meV_per_magnetic_atom": -10}, "structure": {"cell": {"a": 6.037, "b": 3.574, "c": 6.876}, "sites": [["W", "4c", 0.0242, 0.25, 0.1681], ["Co", "4c", 0.1471, 0.25, 0.5623], ["Si", "4c", 0.2794, 0.25, 0.876]], "relaxed_in": "r²SCAN", "starting_structure": "a calculated one from the Open Quantum Materials Database"}, "ground_state": {"method": "r²SCAN", "program": "dft", "energy_above_hull_meV_per_atom": 85, "magnetic_order": "antiferromagnetic", "kind_of_order_is_decided_in_this_method": false}, "notes_on_the_results": {"notes": ["In the calculated order, spins are parallel out to 3.57 Å, and opposed in all of the Co–Co pairs at 3.97 Å and in all at 4.07 Å. The real crystal's pattern can be another.", "It is an altermagnet, of d-wave type. No translation or inversion takes one spin's atoms to the other's, but a twofold screw rotation does. So the two spins' bands are split, with a sign that changes across two surfaces through Γ. Of the orders that were searched, the best that isn't an altermagnet lies within 4 meV per Co of it, which is too close to rank. That compares the best order of each sort on the structure and k-points of the search's rougher runs, and so leaves out what each gains by relaxing. An order that alternates from cell to cell is no altermagnet. For each of the 7 distinct ways to double the cell, the one that is most like this order was also run, with no atom moved from this order's own relaxed structure. The lowest of those, which alternates across the (001) planes, lies 10 meV per Co lower. The energy that is given for the best other order counts the lowest of the doubled cells too.", "The splittings leave out spin–orbit coupling, and are between each band and the same band of the other spin at its k-point. A mean splitting is over a mesh of 1,009 k-points that is skewed to keep off the planes where symmetry allows no splitting. The largest splitting found in the top 1 eV of the filled states is 0.22 eV, between −0.08 and +0.14 eV from the Fermi level, at a point near k = (0.19, 0.2, 0.28). Bands are paired in order of energy, which understates a splitting where they cross. By BoltzTraP2, at 300 K and with one relaxation time for both spins, a current is polarised by up to 19%, one way along [1 0 1] and the other way along [1 0 −1]. Here k is in the reciprocal axes of the conventional cell.", "The remaining notes are on the crystal's structure and ground state.", "The crystal lies 85 meV per atom above another structure of this formula, one from our own calculations in space group Ama2.", "The magnetic order is undecided, since the lowest states are too close to rank with confidence. DFT often gives a metal weak moments that the real one lacks, so this one's may not be real."]}, "run_times": {"this_property": ["r²SCAN single point with band energies (12 atoms, 588 k-points, bands at 504 k-points, spin-polarised): 45 s on 16 vCPUs (AMD EPYC).", "BoltzTraP2, band interpolation and Boltzmann transport for one spin (12 atoms, 8 bands, 371 irreducible k-points): 3 s on 16 vCPUs (AMD EPYC).", "r²SCAN single point, 13 runs (spin-polarised): from 13 s (12 atoms, 256 k-points) to 58 s (24 atoms, 128 k-points) on 16 vCPUs, summing to 6.3 min.", "Together these used 1.9 vCPU-hours."]}}